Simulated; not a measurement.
{"formula": "La2CuFeO6", "space_group": "P2_1/c", "property": "band gap and magnetic moments under pressure", "method": {"name": "r²SCAN+U (U = 2.5 eV on Fe), from cells of slightly less and more volume with the shape and atoms relaxed, at 0 K", "program": "dft", "known_error": "In our tests of r²SCAN on nine mostly stiff crystals without moments, the gap's dE/d ln V was on average 1.0 eV from the measured one and its dE/dP 7 meV per GPa, though a soft crystal's error per GPa can be many times that, and those tests say nothing of a magnet's slopes."}, "notes": ["The remaining notes are on the crystal's structure and ground state.", "r²SCAN+U can choose the wrong magnetic order, or give one to a crystal that really has none."], "caution": "Some of these results are doubtful; see the notes after them.", "values": {"gap_slope_with_pressure_meV_per_GPa": null, "gap_slope_with_log_volume_eV": null, "least_direct_gap_slope_with_log_volume_eV": null, "log_moment_slope_with_log_volume": 0.21, "hydrostatic_bulk_modulus_GPa": 165}, "structure": {"cell": {"a": 5.529, "b": 5.503, "c": 9.547, "beta": 125.41}, "sites": [["La", "4e", 0.255, 0.0243, 0.7496], ["Cu", "2a", 0, 0, 0], ["Fe", "2d", 0.5, 0, 0.5], ["O", "4e", 0.1823, 0.0092, 0.251], ["O", "4e", 0.2628, 0.7234, 0.0367], ["O", "4e", 0.3133, 0.2251, 0.0369]], "relaxed_in": "r²SCAN+U (U = 2.5 eV on Fe)", "starting_structure": "a guess, made by putting other elements into another crystal's structure, and relaxing or resizing it with learned potentials"}, "ground_state": {"method": "r²SCAN+U", "program": "dft", "energy_above_hull_meV_per_atom": 0, "band_gap_eV": 0.6, "magnetic_order": "ferrimagnetic"}, "notes_on_the_results": {"notes": ["With 2% less and more volume (steps of 0.02 in ln V), and the shape and atoms relaxed, in the same magnetic order, the pressure changes by +3.45 and −3.14 GPa, which is a bulk modulus of 165 GPa. Each 1% of volume changes a by 0.21%, b by 0.43% and c by 0.31%, and the angles too.", "The r²SCAN+U gap changes by −15 meV when squeezed and by −5 meV when stretched. Those make no single slope. The squeezed side alone gives a dE/d ln V of 0.73 eV and the stretched side −0.26, and neither counts as a result.", "The least direct gap changes by +8 meV when squeezed and by −25 meV when stretched. Those make no single slope. The squeezed side alone gives a dE/d ln V of −0.39 eV and the stretched side −1.25, and neither counts as a result.", "The integral of the spin density's size, which is 0.57 μB per atom, changes by −0.44% when squeezed and by +0.41% when stretched, so d ln m/d ln V is 0.21. The net moment doesn't change.", "The remaining notes are on the crystal's structure and ground state.", "The crystal has moments on Cu, which has no U, and in our tests on such compounds the gap in r²SCAN+U was typically a third of HSE06's."]}, "run_times": {"this_property": ["r²SCAN+U relaxation in a fixed cell, 7 runs (20 atoms, 150 k-points, spin-polarised): from 30 s (2 steps) to 52 s (3 steps) on 16 vCPUs (AMD EPYC), summing to 4.9 min.", "r²SCAN+U single point with band energies, 3 runs (20 atoms, 150 k-points, spin-polarised): from 25 s (bands at 69 k-points) to 26 s (bands at 52 k-points) on 16 vCPUs (AMD EPYC), summing to 76 s.", "Together these used 99 vCPU-minutes."]}}